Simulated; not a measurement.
{"formula": "LaV3O9", "space_group": "P2_1/m", "property": "surface energy and band edges", "of": {"face": "(0 1 0)", "termination": "O, with V at 0.77 Å beneath it as cut"}, "method": {"name": "r²SCAN on a slab, with HSE06 for the band edges that are marked so", "program": "dft", "known_error": "In our tests on ten faces, ionisation energies were on average 0.4 eV off in HSE06 and 0.8 in r²SCAN, and up to 1.1 and 1.7 too low (MgO), and seven faces' affinities 0.3 and 0.4 eV off on average, and up to 0.9 and 1.2; the surface energy is untested."}, "notes": ["The band edges are the crystal's own, and leave out the face's states in the gap.", "The cut isn't flat, but goes round some atoms.", "The cut breaks 5.5 La–O (2.57 Å) and 5.5 V–O (1.98 Å) bonds per nm², for the two new faces together.", "The slab is bare and stoichiometric. A learned potential (PET-OMat) chose its cut and starting positions, from which r²SCAN relaxed it, with its middle held. A reconstruction may have been missed.", "The remaining notes are on the crystal's structure and ground state.", "In our tests on thirteen oxides of pentavalent V, the gap in r²SCAN was from 13% narrower than the measured one to 30% wider, and more often wider."], "structure": {"cell": {"a": 4.973, "b": 9.49, "c": 7.44, "beta": 100.25}, "sites": [["La", "2e", 0.0787, 0.25, 0.0011], ["V", "2e", 0.7359, 0.25, 0.3488], ["V", "4f", 0.4439, 0.5725, 0.3011], ["O", "2e", 0.0656, 0.25, 0.3534], ["O", "2e", 0.6143, 0.25, 0.125], ["O", "2e", 0.7168, 0.25, 0.723], ["O", "4f", 0.2225, 0.009, 0.1443], ["O", "4f", 0.2821, 0.1097, 0.7816], ["O", "4f", 0.3881, 0.5925, 0.5598]], "relaxed_in": "r²SCAN", "starting_structure": "a calculated one from the Materials Project", "slab": {"atoms": 78, "thickness_A": 28.5, "surface_cell": {"a": 4.97, "b": 7.44, "gamma": 100.3}}}, "values": {"surface_energy_J_per_m2": 0.54, "ionisation_energy_eV": 8.02, "electron_affinity_eV": 5.09, "ionisation_energy_hse06_eV": 8.8, "electron_affinity_hse06_eV": 4.6, "gap_at_face_eV": 2.69, "filled_surface_states_above_valence_top_eV": 0.24, "tensile_surface_stress_averaged_over_directions_N_per_m": 0.1, "outer_atoms_move_out_from_slab_middle_A": {"O": -0.29}}, "ground_state": {"method": "r²SCAN", "program": "dft", "energy_above_hull_meV_per_atom": 14, "magnetic_order": "none"}, "run_times": {"this_property": ["The learned potential PET-OMat, first guess at the structure, which DFT may not use (26 atoms): 16 s on 4 vCPUs (AMD EPYC).", "The learned potential PET-OMat, screening and relaxations of candidate slabs, 4 runs: from 2.1 min (at most 128 atoms, 1 face) to 16 min (at most 128 atoms, 13 faces) on 16 vCPUs, summing to 26 min.", "r²SCAN relaxation in a fixed cell, 6 runs (cell with vacuum): from 2.3 min (52 atoms, 12 k-points, 7 steps) to 29 min (130 atoms, 4 k-points, 9 steps) on 16 vCPUs (AMD EPYC), summing to 50 min.", "r²SCAN single point, 9 runs (cell with vacuum): from 19 s (52 atoms, 6 k-points) to 3.3 min (130 atoms, 6 k-points) on 16 vCPUs, summing to 8.6 min.", "r²SCAN single point, 3 runs (26 atoms): from 25 s (45 k-points) to 31 s (60 k-points) on 4 vCPUs (AMD EPYC), summing to 83 s.", "r²SCAN single point with band energies, 3 runs (cell with vacuum): from 1.7 min (78 atoms, 15 k-points, bands at 18 k-points) to 8.2 min (130 atoms, 6 k-points, bands at 14 k-points) on 16 vCPUs (AMD EPYC), summing to 13 min.", "r²SCAN single point with band energies (26 atoms, 24 k-points, bands at 1 k-point): 13 s on 4 vCPUs (AMD EPYC).", "HSE06 single point with band energies (26 atoms, 24 k-points, bands at 2 k-points): 2.3 min on 16 vCPUs (Intel Xeon).", "HSE06 single point, 2 runs (52 atoms, 6 k-points, cell with vacuum): 14 to 28 min each on 16 vCPUs (AMD EPYC).", "HSE06 single point (78 atoms, 4 k-points, cell with vacuum): 56 min on 32 vCPUs (AMD EPYC).", "Together these used 68 vCPU-hours.", "These runs were for 3 cuts of its faces together."]}}